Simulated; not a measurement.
{"formula": "C11H9AgCl4N2O2", "space_group": "P2_1", "property": "electric field gradients and quadrupole couplings", "method": {"name": "r²SCAN+rVV10", "program": "dft", "known_error": "In our tests on 74 crystals, 83 quadrupole couplings of various elements lay typically 10% from the measured ones, and within 25% four times in five, though small ones can be far off."}, "notes": ["The gradients are for atoms at rest. Vzz is the tensor's principal value of largest size. A coupling is the size of eQVzz/h, for the isotope's tabulated quadrupole moment Q (Stone, IAEA, INDC(NDS)-0833, 2021). A site's number counts its element's sites in the structure's order.", "Our tests had no ²H, and no ¹⁴N in a molecule. Where water or a CH₃, NH₃ or NH₄ group turns, a measured coupling is an average, and can be far smaller.", "The remaining notes are on the crystal's structure and ground state.", "r²SCAN+rVV10 puts Cu's and Ag's filled d levels too high, so such a compound's gap is typically 0.6 to 1.1 eV too narrow, and can close."], "caution": "Some of these results are doubtful; see the notes after them.", "structure": {"cell": {"a": 8.328, "b": 5.549, "c": 14.834, "beta": 102}, "sites": [["Ag", "2a", 0.0819, -0.0022, 0.1148], ["C", "2a", 0.0363, 0.1083, 0.7386], ["C", "2a", 0.0615, 0.4513, 0.6457], ["C", "2a", 0.066, 0.2885, 0.1991], ["C", "2a", 0.1075, 0.9392, 0.393], ["C", "2a", 0.1352, 0.2861, 0.7122], ["C", "2a", 0.1323, 0.5941, 0.3001], ["C", "2a", 0.2061, 0.7593, 0.367], ["C", "2a", 0.2308, 0.8506, 0.8545], ["C", "2a", 0.259, 0.6112, 0.0656], ["C", "2a", 0.313, 0.3829, 0.0244], ["C", "2a", 0.3582, 0.3063, 0.276], ["O", "2a", 0.1054, 0.6627, 0.0449], ["O", "2a", 0.3629, 0.7392, 0.1165], ["N", "2a", 0.0713, 0.9177, 0.7995], ["N", "2a", 0.1899, 0.3955, 0.2599], ["H", "2a", 0.2125, 0.6816, 0.8878], ["H", "2a", 0.2093, 0.2937, 0.9798], ["H", "2a", 0.2761, -0.0133, 0.9064], ["H", "2a", 0.3188, 0.8251, 0.8105], ["H", "2a", 0.3558, 0.1408, 0.2361], ["H", "2a", 0.3674, 0.2581, 0.0794], ["H", "2a", 0.4081, 0.4231, 0.9856], ["H", "2a", 0.4031, 0.2671, 0.3487], ["H", "2a", 0.4366, 0.4396, 0.2527], ["Cl", "2a", 0.18, 0.6704, 0.6101], ["Cl", "2a", 0.1927, 0.1506, 0.4736], ["Cl", "2a", 0.3394, 0.3022, 0.7619], ["Cl", "2a", 0.41, 0.7404, 0.4187]], "relaxed_in": "r²SCAN+rVV10", "starting_structure": "a measured one from the Crystallography Open Database"}, "values": {"sites": {"Ag": {"Vzz_1e21_V_per_m2": -25.4, "asymmetry": 0.41}, "C1": {"Vzz_1e21_V_per_m2": -1.78, "asymmetry": 0.4}, "C2": {"Vzz_1e21_V_per_m2": 2.78, "asymmetry": 0.49}, "C3": {"Vzz_1e21_V_per_m2": -4.66, "asymmetry": 0.54}, "C4": {"Vzz_1e21_V_per_m2": 2.84, "asymmetry": 0.45}, "C5": {"Vzz_1e21_V_per_m2": 2.28, "asymmetry": 0.75}, "C6": {"Vzz_1e21_V_per_m2": -1.73, "asymmetry": 0.48}, "C7": {"Vzz_1e21_V_per_m2": 2.67, "asymmetry": 0.52}, "C8": {"Vzz_1e21_V_per_m2": 3.98, "asymmetry": 0.11}, "C9": {"Vzz_1e21_V_per_m2": 3.8, "asymmetry": 0.36}, "C10": {"Vzz_1e21_V_per_m2": 0.6, "asymmetry": 0.42}, "C11": {"Vzz_1e21_V_per_m2": 4.04, "asymmetry": 0.08}, "O1": {"Vzz_1e21_V_per_m2": 9.75, "asymmetry": 0.87, "isotope": "17O", "quadrupole_coupling_size_MHz": 6.03, "highest_NQR_line_MHz": 1.63}, "O2": {"Vzz_1e21_V_per_m2": -13.1, "asymmetry": 0.36, "isotope": "17O", "quadrupole_coupling_size_MHz": 8.13, "highest_NQR_line_MHz": 2.38}, "N1": {"Vzz_1e21_V_per_m2": -6.03, "asymmetry": 0.34, "isotope": "14N", "quadrupole_coupling_size_MHz": 2.98, "highest_NQR_line_MHz": 2.49}, "N2": {"Vzz_1e21_V_per_m2": -6.1, "asymmetry": 0.36, "isotope": "14N", "quadrupole_coupling_size_MHz": 3.01, "highest_NQR_line_MHz": 2.53}, "H1": {"Vzz_1e21_V_per_m2": 2.78, "asymmetry": 0.09, "isotope": "2H", "quadrupole_coupling_size_MHz": 0.192, "highest_NQR_line_MHz": 0.148}, "H2": {"Vzz_1e21_V_per_m2": 2.78, "asymmetry": 0.03, "isotope": "2H", "quadrupole_coupling_size_MHz": 0.192, "highest_NQR_line_MHz": 0.146}, "H3": {"Vzz_1e21_V_per_m2": 2.77, "asymmetry": 0.08, "isotope": "2H", "quadrupole_coupling_size_MHz": 0.191, "highest_NQR_line_MHz": 0.148}, "H4": {"Vzz_1e21_V_per_m2": 2.8, "asymmetry": 0.08, "isotope": "2H", "quadrupole_coupling_size_MHz": 0.193, "highest_NQR_line_MHz": 0.149}, "H5": {"Vzz_1e21_V_per_m2": 2.66, "asymmetry": 0.08, "isotope": "2H", "quadrupole_coupling_size_MHz": 0.184, "highest_NQR_line_MHz": 0.141}, "H6": {"Vzz_1e21_V_per_m2": 2.78, "asymmetry": 0.02, "isotope": "2H", "quadrupole_coupling_size_MHz": 0.192, "highest_NQR_line_MHz": 0.145}, "H7": {"Vzz_1e21_V_per_m2": 2.74, "asymmetry": 0.01, "isotope": "2H", "quadrupole_coupling_size_MHz": 0.19, "highest_NQR_line_MHz": 0.143}, "H8": {"Vzz_1e21_V_per_m2": 2.76, "asymmetry": 0.08, "isotope": "2H", "quadrupole_coupling_size_MHz": 0.191, "highest_NQR_line_MHz": 0.147}, "H9": {"Vzz_1e21_V_per_m2": 2.7, "asymmetry": 0.07, "isotope": "2H", "quadrupole_coupling_size_MHz": 0.187, "highest_NQR_line_MHz": 0.144}, "Cl1": {"Vzz_1e21_V_per_m2": 37.4, "asymmetry": 0.18, "Vzz_axis": "towards a neighbouring C", "isotope": "35Cl", "quadrupole_coupling_size_MHz": 73.8, "highest_NQR_line_MHz": 37.1}, "Cl2": {"Vzz_1e21_V_per_m2": 37.4, "asymmetry": 0.16, "Vzz_axis": "towards a neighbouring C", "isotope": "35Cl", "quadrupole_coupling_size_MHz": 73.9, "highest_NQR_line_MHz": 37.1}, "Cl3": {"Vzz_1e21_V_per_m2": 38.0, "asymmetry": 0.19, "Vzz_axis": "towards a neighbouring C", "isotope": "35Cl", "quadrupole_coupling_size_MHz": 75.1, "highest_NQR_line_MHz": 37.8}, "Cl4": {"Vzz_1e21_V_per_m2": 37.7, "asymmetry": 0.15, "Vzz_axis": "towards a neighbouring C", "isotope": "35Cl", "quadrupole_coupling_size_MHz": 74.5, "highest_NQR_line_MHz": 37.4}}}, "ground_state": {"method": "r²SCAN+rVV10", "program": "dft", "energy_above_hull_meV_per_atom": 335, "magnetic_order": "none"}, "notes_on_the_results": {"notes": ["By Löwdin's projections, Cl2's p orbital along the axis of Vzz holds 1.25 electrons, and the two across it 1.93 each on average; Cl3's p orbital along the axis of Vzz holds 1.21 electrons, and the two across it 1.92 each on average; Cl4's p orbital along the axis of Vzz holds 1.24 electrons, and the two across it 1.93 each on average. These counts move charge from anions to cations, so they compare only between sites with like neighbours, and to about 0.03 electron. In our tests such counts followed large changes of a gradient, but not always those of about 10%.", "Where the asymmetry is near 1, Vzz's sign and axis say little."]}, "run_times": {"this_property": ["r²SCAN+rVV10 single point with electric field gradients (58 atoms, 60 k-points): 33 s on 16 vCPUs (Intel Xeon).", "r²SCAN+rVV10 single point (58 atoms, 60 k-points): 84 s on 16 vCPUs (Intel Xeon).", "Together these used 31 vCPU-minutes."]}}